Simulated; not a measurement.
{"formula": "NaAgZrTe3", "space_group": "P2_1/m", "property": "refractive index and optical absorption", "method": {"name": "r²SCAN+rVV10 by independent particles, moved to HSE06's gap, without excitons, local fields, phonons or spin–orbit coupling", "program": "dft", "known_error": "In our tests on 54 crystals with direct gaps over 1.2 eV, it missed the refractive index measured below the gap by 3% on average, while Abbe numbers were about a quarter too high, and absorption near the edge was often only half the measured."}, "notes": ["The onsets share the error of HSE06's gap. In our tests on nine compounds of Cu with an early transition metal, HSE06 was usually too wide, by 0.3 eV on average, and in two such oxides of Ag it was within 0.25.", "Coordinates of k are in the reciprocal axes of the conventional cell.", "The remaining notes are on the crystal's structure and ground state.", "The ground state's two gaps alone don't show whether spin–orbit coupling has inverted the bands.", "r²SCAN+rVV10 puts Cu's and Ag's filled d levels too high, so such a compound's gap is typically 0.6 to 1.1 eV too narrow, and can close.", "With spin–orbit coupling a gap in r²SCAN+rVV10 is usually too narrow, unless the bands are inverted, so it needn't be nearer the real one than the gap without."], "caution": "Some of these results are doubtful; see the notes after them.", "values": {"refractive_index_at_long_wavelengths": 3.38, "electronic_permittivity": 11.4, "refractive_index_at_589_nm": 3.87, "refractive_index_at_589_nm_by_polarisation": {"along b": 3.63, "along a": 3.67, "perpendicular to the ab plane": 4.29}, "birefringence_at_long_wavelengths": 0.499, "birefringence_at_589_nm": 0.657, "abbe_number": null, "onset_of_direct_absorption_at_1_per_μm_eV": 0.92, "onset_above_band_gap_eV": 0.41, "onset_of_direct_absorption_at_10_per_μm_eV": 1.29, "direct_absorption_at_589_nm_per_μm": 21, "efficiency_of_an_ideal_solar_cell_0.5_μm_thick_by_direct_absorption_percent": 12.2}, "structure": {"cell": {"a": 8.224, "b": 4.146, "c": 10.254, "beta": 106.16}, "sites": [["Na", "2e", 0.2415, 0.25, 0.288], ["Ag", "2e", 0.08, 0.25, 0.5945], ["Zr", "2e", 0.6917, 0.25, 0.1762], ["Te", "2e", 0.0764, 0.25, 0.8614], ["Te", "2e", 0.5735, 0.25, 0.868], ["Te", "2e", 0.7126, 0.25, 0.4582]], "relaxed_in": "r²SCAN+rVV10", "starting_structure": "a calculated one, made by putting other elements into a structure from the Materials Project or the Crystallography Open Database and relaxing it with the learned potential PET-OMat"}, "ground_state": {"method": "r²SCAN+rVV10", "program": "dft", "energy_above_hull_meV_per_atom": 0, "magnetic_order": "none"}, "notes_on_the_results": {"notes": ["Every transition is moved up by 0.31 eV, which makes the least direct gap 0.60 eV, as in HSE06. The band gap in HSE06 is 0.51 eV, and without phonons nothing is absorbed between the two.", "The transition across r²SCAN+rVV10's least direct gap, at a point near k = (0.02, 0, −0.19), is forbidden or nearly so: its Kane energy 2|p|²/m is under 0.01 eV. The first transition at that point whose mean Kane energy is 1 eV or more lies 0.69 eV higher.", "Direct absorption that is under 1 per μm, but can still matter in a thick piece, begins at the least direct gap of 0.60 eV.", "Some polarisation reaches 1 per μm at 0.84 eV, and at 1.14 eV all of them do, a spread of 0.30 eV. The first polarisation lies along b and the last nearly perpendicular to the ab plane, 90° apart.", "Up to 8 eV, the mean ε₂, smoothed by 0.1 eV, has peaks of 5.9 at 1.4 eV, 12 at 2.7 eV and 11 at 4.3 eV.", "Light of 589 nm lies above the direct gap, so the index there is the real part of a complex one, which we haven't tested and which can change fast with the wavelength. The mean index rises by 0.1138 from 656 to 486 nm, for an Abbe number of 25.1, which doesn't count, since the crystal absorbs at or near those wavelengths.", "Sunlight (AM1.5G) offers 66.3 mA/cm² above the band gap of 0.51 eV, of which a film 500 nm thick on a mirror, with no reflection at its front, absorbs 53.0 by direct transitions. With only the radiative loss of a perfect absorber with that gap, a film's efficiency would be 12.2%. That is as uncertain as the absorption near the edge.", "The shift exceeds the gap that it corrects, so the strength of the absorption near the edge is uncertain. If p, d or f levels of Te form a band edge, spin–orbit coupling mixes them, which can brighten a weak or forbidden transition, though not one that parity forbids, and can shrink the spread between polarisations.", "Spin–orbit coupling, which is left out, narrows the least direct gap by 0.14 eV, and may move the onsets by as much."]}, "run_times": {"this_property": ["HSE06 single point with band energies, 3 runs (12 atoms, 48 k-points): from 34 s (bands at 3 k-points) to 70 s (bands at 10 k-points) on 16 vCPUs (Intel Xeon), summing to 2.6 min.", "HSE06 single point (12 atoms, 48 k-points): 34 s on 16 vCPUs (Intel Xeon).", "r²SCAN+rVV10 single point with independent-particle optics (12 atoms, 100 k-points, 50-point k-mesh for the optics, 158 bands, k·p interpolation between the k-points): 26 s on 16 vCPUs (Intel Xeon).", "r²SCAN+rVV10 single point with independent-particle optics (12 atoms, 100 k-points, 1 k-point for the optics, 26 empty bands): 20 s on 16 vCPUs (Intel Xeon).", "Together these used 63 vCPU-minutes."]}}